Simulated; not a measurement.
{"formula": "Sr2Mn3(HPO4)2(PO4)2", "space_group": "P2_1/c", "property": "Bader charges", "method": {"name": "r²SCAN+U (U = 1.7 eV on Mn), with Bader's analysis of the density", "program": "our DFT code", "known_error": "In our tests on over 100 crystals, our DFT code's and VASP's mean charges of an element differed by 0.01 e in the median, and by about 0.3 e at most, in perchlorates, where our DFT code's match a calculation with all the electrons."}, "notes": ["Sites are numbered by element in the order of the structure's list, and are given only where an element's atoms differ by 0.05 e or more.", "A Bader charge is not an oxidation state: in a salt it's usually smaller, and in an alloy it also counts how the atoms share the space.", "Our own script averages the atoms' charges, and gives any maximum of the density on a bond between two like atoms of a non-metal or metalloid to those atoms.", "The remaining notes are on the crystal's structure and ground state.", "In our tests on oxides of divalent Mn or Ni, the gap in r²SCAN with a U was mostly too narrow, by up to 1.8 eV.", "r²SCAN+U can choose the wrong magnetic order, or give one to a crystal that really has none."], "caution": "The crystal's structure or ground state is in some doubt; see the notes after the results.", "values": {"mean_charges_e": {"Sr": 1.71, "Mn": 1.61, "H": 0.66, "P": 3.87, "O": -1.57}, "charges_of_unlike_sites_e": {"O1": -1.57, "O2": -1.57, "O3": -1.58, "O4": -1.58, "O5": -1.58, "O6": -1.56, "O7": -1.58, "O8": -1.5}, "mean_basin_volumes_Å3": {"Sr": 17.2, "Mn": 10.4, "H": 1.1, "P": 2.8, "O": 15.4}}, "structure": {"cell": {"a": 7.86, "b": 8.758, "c": 9.655, "beta": 101.67}, "sites": [["Sr", "4e", 0.4265, 0.0231, 0.2662], ["Mn", "2a", 0, 0, 0], ["Mn", "4e", 0.106, 0.6437, 0.0952], ["H", "4e", 0.3954, 0.1575, 0.9285], ["P", "4e", 0.144, 0.2029, 0.7305], ["P", "4e", 0.3503, 0.7155, 0.438], ["O", "4e", 0.0601, 0.1799, 0.8601], ["O", "4e", 0.063, 0.0945, 0.6091], ["O", "4e", 0.1205, 0.1293, 0.1849], ["O", "4e", 0.2427, 0.6246, 0.5244], ["O", "4e", 0.299, 0.6965, 0.2783], ["O", "4e", 0.3419, 0.1715, 0.7746], ["O", "4e", 0.3513, 0.6167, 0.9855], ["O", "4e", 0.4563, 0.1547, 0.0331]], "relaxed_in": "r²SCAN+U (U = 1.7 eV on Mn)", "starting_structure": "a measured one from the Crystallography Open Database"}, "ground_state": {"method": "r²SCAN+U", "program": "our DFT code", "energy_above_hull_meV_per_atom": 0, "magnetic_order": "antiferromagnetic"}, "notes_on_the_results": {"notes": ["The remaining notes are on the crystal's structure and ground state.", "In rougher runs, whose k-points may differ, another magnetic order lies only 2.7 meV per Mn above the one that is given, and has a gap in r²SCAN+U that is about 0.4 eV narrower."]}, "run_times": {"this_property": ["Our DFT code, r²SCAN+U single point with Bader charges (54 atoms, 60 k-points, spin-polarised): 2.6 min on 16 vCPUs (AMD EPYC)."]}}